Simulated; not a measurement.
{"formula": "C10H10Br4MnN2", "space_group": "C2/c", "property": "lattice thermal conductivity", "of": {"temperature_K": 300}, "method": {"name": "the phonons' Boltzmann equation with three-phonon, four-phonon and isotope scattering but none by spins, and wave-like tunnelling between branches, on forces from r²SCAN+rVV10", "program": "The DFT code, phono3py 4.13 and FourPhonon 1.3, with our own scripts for the force constants", "known_error": "In our tests near 300 K, some in PBEsol, crystals that were too anharmonic for this method or had imaginary modes came out at 0.3 to 4 times the measured value."}, "notes": ["The forces are those of the antiferromagnetic state that was calculated, at 0 K. Heat that the spins carry is left out, and so is their scattering of phonons. That scattering would lower the lattice's part, above all where the spins are disordered. In our test at 300 K, MnF₂, MnO and MnTe, and NiO and Fe₂O₃ with a U, came out at 0.7 to 1.4 times their measured conductivities, but Cr₂O₃ at 3.4 times.", "An element's sites are numbered in the order in which the structure lists them.", "Wavevectors q are in the reciprocal axes of the conventional cell.", "The remaining notes are on the crystal's structure and ground state.", "Without a U, the gap in r²SCAN+rVV10 of a compound with moments on an open d shell can be several times too narrow.", "r²SCAN+rVV10 can choose the wrong magnetic order, or give one to a crystal that really has none."], "caution": "Some of these results are doubtful; see the notes after them.", "values": {"conductivity_W_per_m_K": null}, "structure": {"cell": {"a": 15.831, "b": 13.103, "c": 7.006, "beta": 114.24}, "sites": [["N", "8f", 0.2242, 0.0831, 0.1352], ["H", "8f", 0.0481, 0.2415, 0.905], ["H", "8f", 0.0738, 0.0832, 0.3197], ["H", "8f", 0.2096, 0.2367, 0.1784], ["H", "8f", 0.2089, 0.4147, 0.7512], ["H", "8f", 0.2348, 0.0717, 0.5927], ["Mn", "4e", 0, 0.417, 0.25], ["C", "8f", 0.0472, 0.0798, 0.8332], ["C", "8f", 0.0861, 0.1705, 0.9368], ["C", "8f", 0.1, 0.0098, 0.3909], ["C", "8f", 0.1754, 0.17, 0.0894], ["C", "8f", 0.1892, 0.0061, 0.5421], ["Br", "8f", 0.1036, 0.4363, 0.0236], ["Br", "8f", 0.114, 0.2777, 0.4915]], "relaxed_in": "r²SCAN+rVV10", "starting_structure": "a measured one from the Crystallography Open Database"}, "ground_state": {"method": "r²SCAN+rVV10", "program": "dft", "energy_above_hull_meV_per_atom": 178, "magnetic_order": "antiferromagnetic", "kind_of_order_is_decided_in_this_method": false}, "notes_on_the_results": {"notes": ["The conductivity isn't settled, since the calculation gives its phonons a mean width of 9.3% of their frequencies, which is too wide for the method, whose limit is 8%. That width may be the method's error, since the crystal has stiff bonds, with phonons up to 3269 cm⁻¹, and where such bonds swing, as in a molecular ion, this method can overstate four-phonon scattering. Without four-phonon scattering, whose calculated rates are unsure once they are so high, the mean width would be 3.1%. The fitted force constants give no imaginary phonon.", "Much of the heat would pass by tunnelling between modes, which this method overestimates in a crystal of weakly bound layers, chains or molecules. The solution itself came to 1.21 W/(m K), as a mean over directions. That and the figures below may be far off, and count as no values. In our tests, crystals that were too anharmonic mostly came out at 0.4 to 0.9 times their measured conductivities, but CuI at 4 times. The force constants were fitted to the forces in 70 randomly displaced supercells, with Born charges found by perturbation theory with PBEsol+U, on the crystal as relaxed in that, with a U of 3.9 eV on Mn.", "By direction, the solution came to 0.90 W/(m K) along a, 1.58 along b and 0.73 along c, and its principal values are 0.50, 1.57 and 1.58. The lowest lies 28° from c. The lowest isn't settled, since much of it is tunnelling between modes, which this method overestimates across weakly bound layers or chains. The middle principal value, 1.57, may be too high, since 64% of it is tunnelling between modes, which this method overestimates across weakly bound chains or molecules.", "The heat capacity is 1.48 MJ/(m³ K). In displacements as large as classical thermal motion's, the cubic forces are 12% of the harmonic ones. The strongest bonds set that figure, which says little of a loosely held atom. Over all the modes, most of which carry little heat, the phonons' widths are on average 9.3% of their frequencies, and would be 3.1% without four-phonon scattering. Four-phonon collisions make 40% of the scattering of those that carry the heat.", "Half of the heat is carried by phonons below 39 cm⁻¹, and nine tenths below 78, in a spectrum that reaches 3269 and whose widest gap runs from 1660 to 3168. Half is carried by free paths of over 6.2 nm, in modes that hold 1.1% of the heat capacity. Half is carried by phonons that are faster than 1.8 km/s, and half by those that live longer than 2.6 ps. These medians follow whichever modes still carry the heat, so more scattering can raise them.", "By frequency, 16% of the heat is carried below 20 cm⁻¹, and from there, in steps of 10 cm⁻¹, the shares are 13, 25, 21, 5, 4, 6, 3 and 2%, with 5% above 100. By branch, counted from the lowest at each wavevector, the first 6 carry 17, 26, 21, 8, 3 and 2%, and the other 156 together 22%.", "These are the 8 modes with the largest shares of the heat on this mesh of 90 wavevectors, each with its number of equivalent wavevectors, its frequency, speed and lifetime, and their joint share: branch 2 at q = (0, 0, 1/5), ×2, 23 cm⁻¹, 2.4 km/s, 8.7 ps, 3.5%; branch 3 at q = (1/3, 0, 0), ×2, 39 cm⁻¹, 5.1 km/s, 2.4 ps, 3.5%; branch 3 at q = (0, 1/3, 0), ×2, 35 cm⁻¹, 3.6 km/s, 3.4 ps, 3.1%; branch 2 at q = (1/3, 0, 0), ×2, 13 cm⁻¹, 2.1 km/s, 13 ps, 3.0%; branch 4 at q = (1/3, 1/3, 0), ×4, 42 cm⁻¹, 3.1 km/s, 2.7 ps, 3.0%; branch 2 at q = (1/3, 1/3, 0), ×4, 33 cm⁻¹, 2.8 km/s, 3.4 ps, 2.9%; branch 3 at q = (0, 0, 1/5), ×2, 43 cm⁻¹, 3.8 km/s, 2.6 ps, 2.8%; branch 1 at q = (1/3, 0, −1/5), ×2, 14 cm⁻¹, 1.4 km/s, 18 ps, 2.5%. The modes nearest Γ also stand for the longer waves that the mesh misses, so their shares, and those of the lowest frequencies, depend on the mesh. The four-phonon rates are sampled at random, so the lifetime and share of a mode that is scattered mostly that way can be far off.", "It would be 28% higher without four-phonon scattering, the same with one isotope of each element, and the same by relaxation times, which treat every collision as resisting the flow. Tunnelling between modes gives 69% of it, or 0.84 W/(m K), which is left out of the shares of the heat above. Our own correction for the longest sound waves, which phono3py's mesh samples poorly, gives 6% of the conductivity. In grains of 100 nm, whose walls scatter every phonon, it is 1.18 W/(m K), or 98% as much. That includes 0.84 W/(m K) of tunnelling, which was calculated again with the walls' scattering added to the modes' widths. Of the heat in those grains, tunnelling aside, half is carried below 39 cm⁻¹ and nine tenths below 80, and the lowest three branches carry 62%. Tunnelling isn't calculated again for the mean values without four-phonon scattering and with one isotope of each element, but is held at 0.84 W/(m K).", "By the fitted force constants, the lowest optical mode at Γ is 42 cm⁻¹, with 72% of its kinetic energy on Br (65% on Br2) and 21% on C; and the lowest mode of the waves that double the cell, at q = (1/2, 1/2, 0), is 18 cm⁻¹, moving the atoms mostly along c, with 69% of its kinetic energy on Br (35% on Br1 and 34% on Br2), 13% on Mn and 12% on C. Under 40 cm⁻¹ the fit can be off by tens of cm⁻¹, and can hide a weak instability. A mode can be low because its atoms are heavy, so these shares needn't show which atom is held most loosely.", "At 300 K its phonons are strongly damped. Heat then also shifts their frequencies, which is left out, and can change the value by a third or more. The widths and the four-phonon share may be too high, and the conductivity too low, since the crystal has stiff bonds, with phonons up to 3269 cm⁻¹, and where such bonds swing, as in a molecular ion, this method can overstate four-phonon scattering. Hydrogen's zero-point motion is large, and its effect on the force constants is left out. In our test, r²SCAN gave LiH 1.5 times its measured conductivity, and NaH 3 times a pressed pellet's.", "In its harmonic spectrum, by frozen waves, a mode at Γ or on the zone's boundary is too soft, beside the calculation's noise, to be sure of its frequency or that it's real.", "The remaining notes are on the crystal's structure and ground state.", "The magnetic order is undecided, since the lowest states are too close to rank with confidence.", "The gap depends on the order: in r²SCAN+rVV10 and on the same k-points, another state, with a net moment of 5.0 μB per formula unit, has a gap that is 0.08 eV narrower."]}, "run_times": {"this_property": ["Drawing of randomly displaced supercells: 9 s on 4 vCPUs (AMD EPYC).", "r²SCAN+rVV10 single point, 74 runs (spin-polarised): from 26 s (216 atoms, 4 k-points) to 3.4 min (270 atoms, 6 k-points) on 16 vCPUs, summing to 81 min.", "PBEsol+U single point (54 atoms, 18 k-points, spin-polarised): 15 s on 16 vCPUs (AMD EPYC).", "PBEsol+U relaxation, 2 runs (54 atoms, spin-polarised): 45 s (18 k-points, 10 steps) and 58 s (75 k-points, 2 steps) on 16 vCPUs.", "PBEsol+U single point with band energies, 3 runs (54 atoms, 75 k-points, spin-polarised): from 46 s (bands at 43 k-points) to 1.7 min (bands at 61 k-points) on 16 vCPUs (AMD EPYC), summing to 3.5 min.", "PBEsol+U DFPT permittivity and Born charges with their ground state (54 atoms, 36 k-points, further k-points of its own for the field's response, spin-polarised): 2.9 min on 16 vCPUs (AMD EPYC).", "phono3py and FourPhonon, phonon Boltzmann transport with three-phonon scattering and randomly sampled four-phonon processes, after a fit of force constants to given forces (54 atoms, 90 three-phonon q-points): 31 min on 16 vCPUs (AMD EPYC).", "Together these used 32 vCPU-hours."]}}